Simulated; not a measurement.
{"series": "Binding of SO₃²⁻, to give M(II) with 1 × sulfite, at a net charge of 0", "what_changes": "the element M", "about": "These values are gathered from the members' own records, and the series may have further members that aren't given here. A pair of members is compared in the methods that have both. The methods disagree on it if two put it in opposite orders, each by more than any stated margin, and it's otherwise too close to tell if one is within that margin. Signs are counted likewise. A percentage is null where the mean size is within the margin. Agreement between methods doesn't show that they're right.", "quantities": [{"quantity": "log₁₀ K of binding, with 12 outer waters", "methods_and_checks": ["Single points in def2-TZVPD and SMD water, with any CCSD(T) in a local approximation (DLPNO) and near its basis limit, on B3LYP-D4's structures and vibrations of the lowest forms that a learned potential proposed, at 25 °C. Any CCSD(T) has ωB97M-V's outer waters. All methods share their arrangements, which scatter by about 6 kJ/mol a solute, so small differences between members may be chance. Against 553 binding constants that were measured, or follow from measured constants, ωB97M-V's values with 12 outer waters were 2.5 powers of ten off on average (50% of their mean size), with a mean error of +1.8. The other methods' average misses were: PBE0-D3(BJ) 3.3, r²SCAN-D4 2.9, CCSD(T) 2.5 (on 131). Between like-charged cases that differ only in the ion or the ligand, the 2741 changes were off by 67% of their measured mean size, and 92% of the 1754 of a power of ten or more had the right sign. Within one oxidation state, the 2708 changes were off by 67% of their measured mean size, and 92% of the 1736 of a power of ten or more had the right sign. The check of ωB97M-V, whose marks were 2 powers of ten, 50% and 85%, was missed."], "members": [{"member": "Co", "note": "[Co(H₂O)₆]²⁺ + SO₃²⁻ ⇌ [Co(SO₃)(H₂O)₅] + H₂O.", "ωB97M-V": 5.6, "PBE0-D3(BJ)": 7.5, "r²SCAN-D4": 6.4}, {"member": "Ni", "note": "[Ni(H₂O)₆]²⁺ + SO₃²⁻ ⇌ [Ni(SO₃)(H₂O)₅] + H₂O.", "ωB97M-V": 7.0, "PBE0-D3(BJ)": 8.2, "r²SCAN-D4": 7.6}, {"member": "Cu", "note": "[Cu(H₂O)₆]²⁺ + SO₃²⁻ ⇌ [Cu(SO₃)(H₂O)₃] + 3 H₂O.", "ωB97M-V": 6.7, "PBE0-D3(BJ)": 9.7, "r²SCAN-D4": 8.2}, {"member": "Zn", "note": "[Zn(H₂O)₆]²⁺ + SO₃²⁻ ⇌ [Zn(SO₃)(H₂O)₅] + H₂O.", "ωB97M-V": 5.9, "PBE0-D3(BJ)": 6.8, "r²SCAN-D4": 6.0, "CCSD(T)": 5.9}], "agreement": {"margin": 0.5, "all methods": {"on_each_member's_sign": {"agree": 4, "disagree": 0}, "on_each_pair's_order": {"agree": 4, "disagree": 0, "too_close_to_tell": 2}}, "PBE0-D3(BJ) against ωB97M-V": {"on_each_member's_sign": {"agree": 4, "disagree": 0}, "on_each_pair's_order": {"agree": 4, "disagree": 0, "too_close_to_tell": 2}, "mean_difference": 1.75, "mean_absolute_difference_as_percent_of_the_mean_size": 27.8, "mean_absolute_difference_in_changes_between_members_as_percent_of_their_mean_size": 140.0}, "r²SCAN-D4 against ωB97M-V": {"on_each_member's_sign": {"agree": 4, "disagree": 0}, "on_each_pair's_order": {"agree": 4, "disagree": 0, "too_close_to_tell": 2}, "mean_difference": 0.75, "mean_absolute_difference_as_percent_of_the_mean_size": 11.9, "mean_absolute_difference_in_changes_between_members_as_percent_of_their_mean_size": 88.0}}}, {"quantity": "log₁₀ K of binding, with no outer waters", "methods_and_checks": ["Single points in def2-TZVPD and SMD water, with any CCSD(T) in a local approximation (DLPNO) and near its basis limit, on B3LYP-D4's structures and vibrations of the lowest forms that a learned potential proposed, at 25 °C. Each species' form was chosen by ωB97M-V, allowing for outer waters, and so needn't be its lowest without them, or in another method. Against 553 binding constants that were measured, or follow from measured constants, ωB97M-V's values with no outer waters were 9.3 powers of ten off on average (185% of their mean size), with a mean error of +9.3. The other methods' average misses were: PBE0-D3(BJ) 10.0, r²SCAN-D4 10.1, LC-ωPBE-D3(BJ) 10.4, CCSD(T) 9.1 (on 188). Between like-charged cases that differ only in the ion or the ligand, the 2741 changes were off by 121% of their measured mean size, and 93% of the 1754 of a power of ten or more had the right sign. Within one oxidation state, the 2708 changes were off by 120% of their measured mean size, and 93% of the 1736 of a power of ten or more had the right sign. The check of ωB97M-V, whose marks were 2 powers of ten, 50% and 85%, was missed."], "members": [{"member": "Co", "note": "[Co(H₂O)₆]²⁺ + SO₃²⁻ ⇌ [Co(SO₃)(H₂O)₅] + H₂O.", "ωB97M-V": 15.1, "PBE0-D3(BJ)": 16.1, "r²SCAN-D4": 17.2, "LC-ωPBE-D3(BJ)": 15.4}, {"member": "Ni", "note": "[Ni(H₂O)₆]²⁺ + SO₃²⁻ ⇌ [Ni(SO₃)(H₂O)₅] + H₂O.", "ωB97M-V": 16.5, "PBE0-D3(BJ)": 17.7, "r²SCAN-D4": 18.8, "LC-ωPBE-D3(BJ)": 17.0}, {"member": "Cu", "note": "[Cu(H₂O)₆]²⁺ + SO₃²⁻ ⇌ [Cu(SO₃)(H₂O)₃] + 3 H₂O.", "ωB97M-V": 20.8, "PBE0-D3(BJ)": 22.0, "r²SCAN-D4": 23.6, "LC-ωPBE-D3(BJ)": 22.9}, {"member": "Zn", "note": "[Zn(H₂O)₆]²⁺ + SO₃²⁻ ⇌ [Zn(SO₃)(H₂O)₅] + H₂O.", "ωB97M-V": 15.1, "PBE0-D3(BJ)": 16.1, "r²SCAN-D4": 16.8, "LC-ωPBE-D3(BJ)": 15.3, "CCSD(T)": 15.1}], "agreement": {"margin": 0.5, "all methods": {"on_each_member's_sign": {"agree": 4, "disagree": 0}, "on_each_pair's_order": {"agree": 5, "disagree": 0, "too_close_to_tell": 1}}, "PBE0-D3(BJ) against ωB97M-V": {"on_each_member's_sign": {"agree": 4, "disagree": 0}, "on_each_pair's_order": {"agree": 5, "disagree": 0, "too_close_to_tell": 1}, "mean_difference": 1.1, "mean_absolute_difference_as_percent_of_the_mean_size": 6.5, "mean_absolute_difference_in_changes_between_members_as_percent_of_their_mean_size": 4.3}, "r²SCAN-D4 against ωB97M-V": {"on_each_member's_sign": {"agree": 4, "disagree": 0}, "on_each_pair's_order": {"agree": 5, "disagree": 0, "too_close_to_tell": 1}, "mean_difference": 2.23, "mean_absolute_difference_as_percent_of_the_mean_size": 13.2, "mean_absolute_difference_in_changes_between_members_as_percent_of_their_mean_size": 18.9}, "LC-ωPBE-D3(BJ) against ωB97M-V": {"on_each_member's_sign": {"agree": 4, "disagree": 0}, "on_each_pair's_order": {"agree": 5, "disagree": 0, "too_close_to_tell": 1}, "mean_difference": 0.775, "mean_absolute_difference_as_percent_of_the_mean_size": 4.6, "mean_absolute_difference_in_changes_between_members_as_percent_of_their_mean_size": 31.9}}}, {"quantity": "the product's shortest bond from the centre to that ligand, in Å", "methods_and_checks": ["B3LYP-D4 in C-PCM water, with no outer waters. Each species' form was chosen by ωB97M-V, allowing for outer waters, and so needn't be its lowest without them, or in another method."], "members": [{"member": "Co", "note": "In [Co(SO₃)(H₂O)₅].", "B3LYP-D4": 2.072}, {"member": "Ni", "note": "In [Ni(SO₃)(H₂O)₅].", "B3LYP-D4": 2.037}, {"member": "Cu", "note": "In [Cu(SO₃)(H₂O)₃].", "B3LYP-D4": 1.972}, {"member": "Zn", "note": "In [Zn(SO₃)(H₂O)₅].", "B3LYP-D4": 2.042}]}]}